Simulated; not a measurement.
{"case": "Na as an interstitial at the interface of Si₀.₅Ge₀.₅ on Si(001)", "method": "The results below are calculated by density functional theory, and not measured. Each follows the name of its functional. The learned potential PET-MAD relaxed 153 starting structures. From its lowest, the roomiest holes and displacements of the best, r²SCAN in our DFT code (PAW, 500 eV, Gaussian smearing of 0.1 eV) relaxed 36 to 0.02 eV/Å on a shifted 3×3 k-mesh, and gave the listed sites' values on 7×7. The cell keeps the clean superlattice's size. HSE06, also in our DFT code, ran on the whole cell at r²SCAN's structures. Its value is its difference from r²SCAN on 3×3, added to r²SCAN's. Taking that on 2×2 instead moves the energies and shifts that are given by up to 0.01 eV. Band edges are the bulk crystal's in the same functional, placed in the cell by the potential at its atoms. For the lower density, only each region's lowest site, and any undistorted rival of a distorted one, were relaxed again by r²SCAN in a wider cell, with spin where they had it and values on 4×4. The meshes leave a change of under about 0.03 eV between the densities unresolved. A site has spin only where a moment is given. Nothing has spin–orbit coupling.", "check_against_measurements": "Eight partition energies, of B, P and As between Si or Ge and SiGe and of Be and Zn at junctions on GaAs and InP, were compared with values worked out from measured concentrations, after scaling to the measured alloy where that differed. r²SCAN had the preferred side right in all eight and missed them by 0.05 eV (root mean square), and HSE06 by 0.07 eV, against 0.12 eV for guessing no preference. Arsenic was tested only against Ge, and the values on Si are means over two ordered alloys, of which that with 25% Ge gave P no preference. No measurement tested the segregation energies to the interface itself, the shifts, the offsets, any interstitial, any other dopant or host, or any other sort of junction.", "numerical_checks": "In 13 cases at such junctions, r²SCAN single points in VASP came within 0.02 eV of our DFT code's for one segregation energy each and any shift, and a finer k-mesh moved those by up to 0.02 eV. A longer search found no lower site for that energy. In eight more, with Li, Na, Cu, Br, Tl, Pb, Sc and Cd, r²SCAN in VASP came within 0.03 eV.", "limits": "This is one ordered interface at 0 K, with one dopant atom in each cell. It has no steps, dislocations, vacancies, clusters or second phases, which can dominate a real sample, and nothing tests whether so much of the dopant would dissolve.", "interface": "Calculated figures here are r²SCAN's, unless another method is named. The cell is a coherent (001) superlattice of 27 Å of Si and 28 Å of Si₀.₅Ge₀.₅, in the diamond structure, at r²SCAN's lattice constant of Si (a = 5.444 Å). The Si₀.₅Ge₀.₅ is compressed by 1.9% in the plane. The Si₀.₅Ge₀.₅ is an ordered stand-in for the random alloy, in which every atom has two Ge and two Si neighbours. The atoms and the period were relaxed in r²SCAN from the ideal lattice's sites. No intermixed or stepped interface was tried, and there are no dislocations.", "definitions": "The segregation energy is that of the cell with Na on the lowest site found at the interface, less that with it on the lowest found in one side's interior, both as an interstitial. It is negative where the dopant prefers the interface, which reaches from about 2.7 Å under the boundary to 2.8 Å over it. The boundary is the height at which Si, below, meets Si₀.₅Ge₀.₅. The energies in sites count from that lowest site at the interface. Every cell is neutral and has one dopant, so in an interior too the dopants form a sheet. Its carriers can pass to the other side, 1 to 2 nm away, so that reference isn't a bulk crystal's at a set Fermi level. The shift is the rise that the dopant gives to the bands of Si₀.₅Ge₀.₅ against those of Si, from the electrostatic potential at each side's deep atoms, followed along its slope to the boundary. Only one of the cell's two interfaces is doped. An offset is the edge of Si₀.₅Ge₀.₅ less that of Si. Na was also tried in place of Ge or Si, with DFT only where the potential put that near the lowest. Sites that replace different atoms are compared at the chemical potentials that the crystals Si and SiGe set.", "warnings": ["The alloy is one ordered arrangement. In r²SCAN two such alloys on Si departed from a steady trend with Ge by about 0.1 eV in the conduction offset and 0.06 eV in donors' energies, so smaller values needn't have a random alloy's sign."], "dopant_density_in_1e14_per_cm2": 1.69, "segregation_energy_eV": {"from the interior of Si": {"r2SCAN": -0.22, "HSE06": -0.21}, "from the interior of Si₀.₅Ge₀.₅": {"r2SCAN": 0.02, "HSE06": 0.03}}, "band_offset_shift_eV": {"r2SCAN": null, "HSE06": null}, "lowest_site_at_the_interface": {"relaxed_in": "r2SCAN", "place": "the interface", "sort": "as an interstitial", "height_over_the_boundary_A": 2.1, "neighbours": "5 Ge at 2.53 to 2.84 Å and 5 Si at 2.54 to 2.88 Å"}, "partition_energy_eV": {"inside Si₀.₅Ge₀.₅ less inside Si": {"r2SCAN": -0.24, "HSE06": -0.24}}, "band_offsets_eV": {"r2SCAN": {"clean": {"valence": 0.33, "conduction": 0.1}}, "HSE06": {"clean": {"valence": 0.38, "conduction": 0.08}}}, "at_a_lower_density_in_r2SCAN": {"dopant_density_in_1e14_per_cm2": 0.84, "segregation_energy_eV": {"from the interior of Si": -0.22, "from the interior of Si₀.₅Ge₀.₅": 0.02}, "band_offset_shift_eV": null, "neighbours_at_the_interface": "5 Ge at 2.53 to 2.83 Å and 5 Si at 2.54 to 2.86 Å"}, "sites": [{"relaxed_in": "r2SCAN", "place": "the interior of Si", "sort": "as an interstitial", "height_over_the_boundary_A": -14.3, "neighbours": "10 Si at 2.50 to 2.80 Å", "counts_as_the_interface": false, "energy_eV": {"r2SCAN": 0.22}}, {"relaxed_in": "r2SCAN", "place": "the interior of Si", "sort": "as an interstitial", "height_over_the_boundary_A": -12.9, "neighbours": "10 Si at 2.50 to 2.80 Å", "counts_as_the_interface": false, "energy_eV": {"r2SCAN": 0.22, "HSE06": 0.21}}, {"relaxed_in": "r2SCAN", "place": "the interface", "sort": "as an interstitial", "height_over_the_boundary_A": -0.6, "neighbours": "2 Ge at 2.51 to 2.81 Å and 8 Si at 2.51 to 2.83 Å", "counts_as_the_interface": true, "energy_eV": {"r2SCAN": 0.14}, "band_offset_shift_eV": {"r2SCAN": null}}, {"relaxed_in": "r2SCAN", "place": "the interface", "sort": "as an interstitial", "height_over_the_boundary_A": 0.7, "neighbours": "4 Ge at 2.52 to 2.83 Å and 6 Si at 2.53 to 2.85 Å", "counts_as_the_interface": true, "energy_eV": {"r2SCAN": 0.05, "HSE06": 0.05}, "band_offset_shift_eV": {"r2SCAN": null, "HSE06": null}}, {"relaxed_in": "r2SCAN", "place": "the interface", "sort": "as an interstitial", "height_over_the_boundary_A": 2.1, "neighbours": "4 Ge at 2.52 to 2.78 Å and 6 Si at 2.53 to 2.87 Å", "counts_as_the_interface": true, "energy_eV": {"r2SCAN": 0.1}, "band_offset_shift_eV": {"r2SCAN": null}}, {"relaxed_in": "r2SCAN", "place": "the interface", "sort": "as an interstitial", "height_over_the_boundary_A": 2.1, "neighbours": "5 Ge at 2.53 to 2.84 Å and 5 Si at 2.54 to 2.88 Å", "counts_as_the_interface": true, "energy_eV": {"r2SCAN": 0.0, "HSE06": 0.0}, "band_offset_shift_eV": {"r2SCAN": null, "HSE06": null}}, {"relaxed_in": "r2SCAN", "place": "the interior of Si₀.₅Ge₀.₅", "sort": "as an interstitial", "height_over_the_boundary_A": 13.3, "neighbours": "6 Ge at 2.54 to 2.87 Å and 4 Si at 2.55 to 2.79 Å", "counts_as_the_interface": false, "energy_eV": {"r2SCAN": -0.02, "HSE06": -0.03}}, {"relaxed_in": "r2SCAN", "place": "the interior of Si₀.₅Ge₀.₅", "sort": "as an interstitial", "height_over_the_boundary_A": 14.8, "neighbours": "6 Ge at 2.53 to 2.87 Å and 4 Si at 2.55 to 2.79 Å", "counts_as_the_interface": false, "energy_eV": {"r2SCAN": -0.02}}], "change_in_an_electrons_potential_energy": {"about": "In r²SCAN, with the dopant on that lowest site: the median over the other atoms in slices of 4 Å, against the deep atoms of Si.", "height_over_the_boundary_A": [-26, -22, -18, -14, -10, -6, -2, 2, 6, 11, 14, 18, 22, 26], "eV": [-0.01, 0.01, 0.01, 0.01, -0.01, -0.08, -0.24, -0.44, -0.3, -0.16, -0.1, -0.07, -0.04, -0.02]}, "why_null": ["For r²SCAN's shift, HSE06's shift, the lower density's shift and a shift in sites: the doped cell has a partly filled band or bent bands, so that the shift depends on where it's read."], "structures": {"about": "Cartesian positions in Å, both relaxed in r²SCAN. The doped one has the lowest site at the interface, and began from PET-MAD's relaxed structure. Atoms count from 1.", "cell": [[7.6995, 0.0, 0.0], [0.0, 7.6995, 0.0], [0.0, 0.0, 55.3415]], "boundary_z": 27.25, "clean": ["Si 0.008 -0.029 0.707", "Si 3.858 3.821 0.707", "Si 3.843 0.025 0.694", "Si -0.007 3.874 0.694", "Si 1.928 0.006 2.065", "Si 5.778 3.856 2.066", "Si 5.772 -0.008 2.053", "Si 1.922 3.841 2.052", "Si 1.918 1.927 3.427", "Si 5.767 5.777 3.427", "Si 1.932 5.771 3.414", "Si 5.782 1.921 3.414", "Si 3.852 1.925 4.776", "Si 0.003 5.775 4.775", "Si 3.846 5.772 4.788", "Si -0.003 1.922 4.788", "Si 0.001 -0.004 6.144", "Si 3.850 3.846 6.144", "Si 3.849 0.001 6.142", "Si -0.001 3.851 6.142", "Si 1.925 0.000 7.505", "Si 5.775 3.850 7.505", "Si 5.774 -0.003 7.503", "Si 1.924 3.847 7.503", "Si 1.923 1.924 8.866", "Si 5.773 5.774 8.866", "Si 1.926 5.773 8.864", "Si 5.775 1.923 8.864", "Si 3.850 1.924 10.226", "Si 0.000 5.773 10.226", "Si 3.849 5.773 10.227", "Si -0.001 1.924 10.227", "Si -0.001 -0.002 11.588", "Si 3.850 3.848 11.588", "Si 3.849 -0.001 11.588", "Si 0.000 3.849 11.588", "Si 1.924 -0.001 12.949", "Si 5.774 3.849 12.949", "Si 5.774 -0.001 12.949", "Si 1.925 3.848 12.949", "Si 1.925 1.923 14.311", "Si 5.774 5.773 14.311", "Si 1.924 5.774 14.310", "Si 5.774 1.924 14.310", "Si 3.849 1.923 15.672", "Si 0.000 5.773 15.672", "Si 3.849 5.774 15.672", "Si 0.000 1.924 15.672", "Si -0.001 -0.001 17.032", "Si 3.849 3.849 17.032", "Si 3.850 -0.002 17.034", "Si 0.000 3.848 17.034", "Si 1.923 -0.001 18.394", "Si 5.773 3.849 18.393", "Si 5.775 0.000 18.395", "Si 1.925 3.849 18.395", "Si 1.925 1.923 19.755", "Si 5.775 5.773 19.755", "Si 1.924 5.775 19.757", "Si 5.774 1.925 19.757", "Si 3.849 1.922 21.118", "Si -0.001 5.772 21.118", "Si 3.851 5.778 21.116", "Si 0.001 1.928 21.116", "Si -0.003 0.002 22.472", "Si 3.847 3.852 22.472", "Si 3.852 -0.001 22.485", "Si 0.003 3.849 22.485", "Si 1.917 -0.001 23.833", "Si 5.768 3.848 23.833", "Si 5.782 0.004 23.846", "Si 1.932 3.854 23.846", "Si 1.929 1.919 25.195", "Si 5.779 5.769 25.195", "Si 1.922 5.784 25.208", "Si 5.772 1.934 25.208", "Si 3.844 1.901 26.567", "Si -0.007 5.751 26.567", "Si 3.858 5.804 26.553", "Si 0.008 1.955 26.553", "Ge -0.032 0.011 27.934", "Ge 3.818 3.860 27.934", "Si 3.875 -0.005 27.949", "Si 0.025 3.845 27.950", "Ge 1.940 -0.030 29.343", "Ge 5.789 3.819 29.343", "Si 5.756 0.026 29.358", "Si 1.906 3.877 29.358", "Ge 1.954 1.942 30.748", "Ge 5.804 5.792 30.748", "Si 1.897 5.758 30.763", "Si 5.746 1.907 30.763", "Si 3.866 1.905 32.169", "Si 0.016 5.754 32.169", "Ge 3.832 5.799 32.154", "Ge -0.018 1.949 32.154", "Ge -0.024 -0.017 33.567", "Ge 3.826 3.833 33.566", "Si 3.870 0.018 33.569", "Si 0.020 3.867 33.569", "Ge 1.945 -0.023 34.973", "Ge 5.794 3.827 34.972", "Si 5.754 0.022 34.976", "Si 1.905 3.871 34.975", "Ge 1.948 1.946 36.379", "Ge 5.797 5.796 36.379", "Si 1.903 5.756 36.381", "Si 5.753 1.907 36.381", "Si 3.869 1.906 37.788", "Si 0.018 5.756 37.787", "Ge 3.828 5.797 37.785", "Ge -0.021 1.948 37.785", "Ge -0.023 -0.020 39.192", "Ge 3.827 3.830 39.192", "Si 3.869 0.020 39.192", "Si 0.019 3.870 39.192", "Ge 1.945 -0.021 40.598", "Ge 5.796 3.829 40.598", "Si 5.754 0.021 40.598", "Si 1.904 3.871 40.598", "Ge 1.945 1.948 42.004", "Ge 5.796 5.797 42.004", "Si 1.904 5.756 42.004", "Si 5.754 1.906 42.004", "Si 3.869 1.907 43.410", "Si 0.019 5.756 43.410", "Ge 3.827 5.797 43.410", "Ge -0.023 1.947 43.411", "Ge -0.022 -0.021 44.818", "Ge 3.828 3.829 44.817", "Si 3.868 0.021 44.815", "Si 0.018 3.871 44.815", "Ge 1.948 -0.020 46.224", "Ge 5.796 3.830 46.224", "Si 5.752 0.021 46.221", "Si 1.903 3.870 46.221", "Ge 1.945 1.949 47.629", "Ge 5.793 5.799 47.630", "Si 1.904 5.755 47.627", "Si 5.754 1.905 47.627", "Si 3.870 1.909 49.033", "Si 0.019 5.759 49.032", "Ge 3.825 5.792 49.036", "Ge -0.024 1.943 49.036", "Ge -0.018 -0.023 50.448", "Ge 3.832 3.826 50.448", "Si 3.865 0.022 50.433", "Si 0.016 3.872 50.433", "Ge 1.954 -0.016 51.854", "Ge 5.804 3.833 51.854", "Si 5.746 0.018 51.839", "Si 1.897 3.869 51.839", "Ge 1.939 1.957 53.259", "Ge 5.790 5.806 53.259", "Si 1.906 5.749 53.245", "Si 5.756 1.899 53.244", "Si 3.875 1.930 54.652", "Si 0.025 5.780 54.653", "Ge 3.818 5.765 54.668", "Ge -0.032 1.915 54.668"], "doped": ["Si 0.011 -0.028 0.693", "Si 3.861 3.821 0.693", "Si 3.846 0.025 0.678", "Si -0.004 3.875 0.679", "Si 1.931 0.007 2.047", "Si 5.781 3.857 2.046", "Si 5.775 -0.008 2.033", "Si 1.925 3.842 2.033", "Si 1.920 1.928 3.404", "Si 5.770 5.777 3.404", "Si 1.935 5.771 3.391", "Si 5.784 1.921 3.390", "Si 3.855 1.926 4.748", "Si 0.005 5.775 4.748", "Si 3.849 5.773 4.761", "Si -0.001 1.923 4.761", "Si 0.003 -0.003 6.112", "Si 3.853 3.846 6.112", "Si 3.850 0.003 6.110", "Si 0.001 3.852 6.110", "Si 1.927 0.001 7.469", "Si 5.777 3.851 7.469", "Si 5.776 -0.001 7.467", "Si 1.926 3.849 7.467", "Si 1.925 1.926 8.826", "Si 5.774 5.775 8.826", "Si 1.927 5.774 8.824", "Si 5.777 1.925 8.824", "Si 3.851 1.926 10.182", "Si 0.002 5.775 10.181", "Si 3.850 5.775 10.183", "Si 0.001 1.925 10.183", "Si 0.001 0.000 11.539", "Si 3.850 3.850 11.540", "Si 3.850 0.001 11.539", "Si 0.000 3.851 11.539", "Si 1.925 0.001 12.896", "Si 5.775 3.852 12.896", "Si 5.775 0.001 12.896", "Si 1.925 3.851 12.896", "Si 1.924 1.926 14.252", "Si 5.775 5.776 14.254", "Si 1.925 5.776 14.254", "Si 5.775 1.926 14.252", "Si 3.850 1.926 15.608", "Si 0.000 5.776 15.612", "Si 3.850 5.777 15.611", "Si 0.000 1.927 15.610", "Si 0.000 0.003 16.968", "Si 3.849 3.850 16.965", "Si 3.850 0.003 16.967", "Si 0.000 3.850 16.969", "Si 1.925 0.003 18.324", "Si 5.772 3.849 18.323", "Si 5.774 0.004 18.325", "Si 1.927 3.850 18.325", "Si 1.926 1.926 19.685", "Si 5.772 5.775 19.676", "Si 1.928 5.777 19.678", "Si 5.773 1.928 19.687", "Si 3.848 1.924 21.047", "Si -0.001 5.772 21.026", "Si 3.851 5.779 21.038", "Si 0.000 1.930 21.041", "Si -0.005 -0.006 22.380", "Si 3.846 3.856 22.395", "Si 3.852 -0.002 22.407", "Si 0.002 3.859 22.397", "Si 1.910 -0.015 23.744", "Si 5.773 3.861 23.748", "Si 5.787 -0.008 23.758", "Si 1.926 3.867 23.760", "Si 1.894 1.917 25.080", "Si 5.783 5.770 25.129", "Si 1.913 5.785 25.141", "Si 5.807 1.933 25.094", "Si 3.844 1.886 26.378", "Si -0.008 5.747 26.510", "Si 3.854 5.806 26.475", "Si 0.009 1.955 26.481", "Ge -0.034 0.016 27.866", "Ge 3.806 3.745 27.813", "Si 3.879 0.093 27.842", "Si 0.025 3.836 27.884", "Ge 1.898 0.013 29.321", "Ge 5.834 3.780 29.321", "Si 5.796 0.072 29.333", "Si 1.857 3.838 29.338", "Ge 1.948 1.946 30.769", "Ge 5.931 5.803 30.821", "Si 1.799 5.755 30.820", "Si 5.757 1.908 30.779", "Si 3.871 1.903 32.175", "Si 0.036 5.756 32.315", "Ge 3.836 5.800 32.192", "Ge -0.018 1.951 32.178", "Ge -0.018 0.021 33.640", "Ge 3.828 3.821 33.590", "Si 3.873 0.028 33.592", "Si 0.024 3.832 33.640", "Ge 1.965 -0.015 35.020", "Ge 5.785 3.821 35.017", "Si 5.743 0.027 35.018", "Si 1.919 3.863 35.020", "Ge 1.961 1.947 36.429", "Ge 5.796 5.797 36.412", "Si 1.910 5.754 36.414", "Si 5.748 1.904 36.427", "Si 3.875 1.905 37.838", "Si 0.023 5.755 37.814", "Ge 3.830 5.796 37.820", "Ge -0.019 1.946 37.818", "Ge -0.019 -0.024 39.220", "Ge 3.832 3.832 39.230", "Si 3.873 0.016 39.229", "Si 0.023 3.871 39.219", "Ge 1.947 -0.023 40.627", "Ge 5.803 3.830 40.628", "Si 5.759 0.017 40.627", "Si 1.905 3.871 40.626", "Ge 1.948 1.947 42.027", "Ge 5.801 5.796 42.031", "Si 1.906 5.754 42.030", "Si 5.759 1.904 42.027", "Si 3.873 1.905 43.428", "Si 0.023 5.755 43.434", "Ge 3.830 5.795 43.430", "Ge -0.019 1.945 43.431", "Ge -0.018 -0.022 44.836", "Ge 3.832 3.827 44.833", "Si 3.872 0.020 44.830", "Si 0.022 3.869 44.833", "Ge 1.952 -0.020 46.237", "Ge 5.800 3.829 46.237", "Si 5.755 0.019 46.233", "Si 1.907 3.868 46.234", "Ge 1.948 1.948 47.639", "Ge 5.797 5.798 47.638", "Si 1.908 5.753 47.635", "Si 5.757 1.903 47.636", "Si 3.873 1.908 49.038", "Si 0.023 5.758 49.037", "Ge 3.829 5.792 49.041", "Ge -0.021 1.942 49.041", "Ge -0.015 -0.024 50.449", "Ge 3.835 3.826 50.450", "Si 3.869 0.021 50.434", "Si 0.019 3.871 50.433", "Ge 1.958 -0.016 51.851", "Ge 5.808 3.834 51.851", "Si 5.749 0.018 51.836", "Si 1.899 3.868 51.836", "Ge 1.943 1.956 53.252", "Ge 5.793 5.806 53.252", "Si 1.909 5.748 53.237", "Si 5.759 1.899 53.237", "Si 3.878 1.931 54.641", "Si 0.029 5.781 54.642", "Ge 3.821 5.765 54.657", "Ge -0.029 1.915 54.657", "Na 3.873 5.753 29.351"]}, "run_times": ["r²SCAN relaxation in our DFT code, 41 runs (160 to 321 atoms): 76 to 458 s each on 16 vCPUs (AMD EPYC, Intel Xeon).", "search of the dopant's sites with the learned potential PET-MAD (160 atoms): 447 s on 16 vCPUs (AMD EPYC).", "r²SCAN single point in our DFT code, 26 runs (2 to 161 atoms): 4 to 966 s each on 16 vCPUs (AMD EPYC, Intel Xeon).", "HSE06 single point in our DFT code, 5 runs (160 to 161 atoms): 169 to 240 s each on 32 vCPUs (AMD EPYC).", "HSE06 single point in our DFT code, 5 runs (160 to 161 atoms): 114 to 172 s each on 16 vCPUs (AMD EPYC, Intel Xeon).", "r²SCAN single point in our DFT code, 4 runs (320 to 321 atoms): 284 to 536 s each on 32 vCPUs (AMD EPYC).", "r²SCAN band edges of a bulk crystal in our DFT code, 4 runs (2 to 8 atoms): 4 to 14 s each on 16 vCPUs (AMD EPYC).", "HSE06 band edges of a bulk crystal in our DFT code, 2 runs (2 to 8 atoms): 6 to 22 s each on 16 vCPUs (AMD EPYC)."]}